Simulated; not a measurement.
{"formula": "Na2Mn2SnS6", "space_group": "C2/m", "property": "refractive index and optical absorption", "method": {"name": "r²SCAN by independent particles, moved to HSE06's gap, without excitons, local fields, phonons or spin–orbit coupling", "program": "dft", "known_error": "We have no test on magnets, and in our tests on 54 other crystals with direct gaps over 1.2 eV, it missed the refractive index measured below the gap by 3% on average."}, "notes": ["In a magnet one shift for all transitions is crude, and those within an ion's own shell, which colour many such crystals, are missing.", "The onsets share the error of HSE06's gap. In our tests on 44 magnetic insulators of 3d metals, HSE06 missed the measured gap, mostly an edge of absorption, by 0.7 eV on average, and was usually too wide.", "The remaining notes are on the crystal's structure and ground state.", "r²SCAN can choose the wrong magnetic order, or give one to a crystal that really has none."], "caution": "Some of these results are doubtful; see the notes after them.", "structure": {"cell": {"a": 6.578, "b": 10.52, "c": 7.125, "beta": 108.86}, "sites": [["Na", "4g", 0, 0.1719, 0], ["Mn", "4h", 0, 0.3347, 0.5], ["Sn", "2c", 0, 0, 0.5], ["S", "4i", 0.2828, 0, 0.3049], ["S", "8j", 0.2127, 0.1767, 0.7089]], "relaxed_in": "r²SCAN", "starting_structure": "a calculated one from the Alexandria database"}, "values": {"refractive_index_at_long_wavelengths": 2.57, "electronic_permittivity": 6.61, "refractive_index_at_589_nm": 2.7, "refractive_index_at_589_nm_by_polarisation": {"at 32° from c": 2.18, "at 51° from a": 2.65, "along b": 3.17}, "birefringence_at_long_wavelengths": 0.569, "birefringence_at_589_nm": 0.998, "abbe_number": null, "onset_of_direct_absorption_at_1_per_μm_eV": 1.87, "onset_above_band_gap_eV": 0.04, "onset_of_direct_absorption_at_10_per_μm_eV": 2.55, "direct_absorption_at_589_nm_per_μm": 6.8, "efficiency_of_an_ideal_solar_cell_0.5_μm_thick_by_direct_absorption_percent": 22.4}, "ground_state": {"method": "r²SCAN", "program": "dft", "energy_above_hull_meV_per_atom": 12, "magnetic_order": "antiferromagnetic"}, "notes_on_the_results": {"notes": ["Every transition is moved up by 0.78 eV, which makes the least direct gap 1.86 eV, as in HSE06. The band gap in HSE06 is 1.82 eV, and without phonons nothing is absorbed between the two.", "The transition across r²SCAN's least direct gap is weak: its Kane energy 2|p|²/m is 0.06 eV, as a mean over polarisations. The first transition at that point whose mean Kane energy is 1 eV or more lies 3.00 eV higher.", "The polarisations' onsets lie close together: their spread, from where one reaches 1 per μm to where all do, is 0.07 eV.", "Up to 9 eV, the mean ε₂, smoothed by 0.1 eV, has 6 peaks, of which the lowest in energy and the most prominent are 1.7 at 2.0 eV, 6.3 at 3.2 eV, 6.7 at 4.5 eV and 6.6 at 7.0 eV.", "Light of 589 nm lies above the direct gap, so the index there is the real part of a complex one, which we haven't tested and which can change fast with the wavelength. The mean index rises by 0.1823 from 656 to 486 nm, for an Abbe number of 9.3, which doesn't count, since the crystal absorbs at or near those wavelengths.", "Sunlight (AM1.5G) offers 19.0 mA/cm² above the band gap of 1.82 eV, of which a film 500 nm thick on a mirror, with no reflection at its front, absorbs 16.0. With only the radiative loss of a perfect absorber with that gap, a film's efficiency would be 22.4%.", "The remaining notes are on the crystal's structure and ground state.", "Without a U, the gap in r²SCAN of a compound with moments on an open d shell can be several times too narrow."]}, "run_times": {"this_property": ["HSE06 single point with band energies (22 atoms, 24 k-points, bands at 5 k-points, spin-polarised): 88 s on 16 vCPUs (Intel Xeon).", "r²SCAN single point with independent-particle optics (22 atoms, 108 k-points, 207 bands, k·p interpolation between the k-points, spin-polarised): 2.4 min on 16 vCPUs (Intel Xeon).", "r²SCAN single point with independent-particle optics (22 atoms, 108 k-points, 1 k-point for the optics, 52 empty bands, spin-polarised): 18 s on 16 vCPUs (AMD EPYC).", "Together these used 67 vCPU-minutes."]}}